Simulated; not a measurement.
{"formula": "CuBe2GaS4", "space_group": "I-42m", "property": "Bader charges", "method": {"name": "r²SCAN, with Bader's analysis of the density", "program": "our DFT code", "known_error": "In our tests on over 100 crystals, our DFT code's and VASP's mean charges of an element differed by 0.01 e in the median, and by about 0.3 e at most, in perchlorates, where our DFT code's match a calculation with all the electrons."}, "notes": ["A Bader charge is not an oxidation state: in a salt it's usually smaller, and in an alloy it also counts how the atoms share the space.", "Our own script averages the atoms' charges, and gives any maximum of the density on a bond between two like atoms of a non-metal or metalloid to those atoms.", "The remaining notes are on the crystal's structure and ground state.", "r²SCAN puts Cu's and Ag's filled d levels too high, so such a compound's gap is typically 0.6 to 1.1 eV too narrow, and can close."], "values": {"mean_charges_e": {"Cu": 0.51, "Be": 1.68, "Ga": 1.32, "S": -1.29}, "mean_basin_volumes_Å3": {"Cu": 13.3, "Be": 2.1, "Ga": 12.0, "S": 25.5}}, "structure": {"cell": {"a": 5.076, "c": 10.202}, "sites": [["Cu", "2a", 0, 0, 0], ["Be", "4d", 0, 0.5, 0.25], ["Ga", "2b", 0, 0, 0.5], ["S", "8i", 0.2495, 0.2495, 0.1363]], "relaxed_in": "r²SCAN", "starting_structure": "a calculated one, made by putting other elements into a structure from the Materials Project or the Crystallography Open Database and relaxing it with the learned potential PET-OMat"}, "ground_state": {"method": "r²SCAN", "program": "our DFT code", "energy_above_hull_meV_per_atom": 27, "magnetic_order": "none"}, "run_times": {"this_property": ["Our DFT code, r²SCAN single point with Bader charges (8 atoms, 288 k-points): 12 s on 4 vCPUs (AMD EPYC)."]}}